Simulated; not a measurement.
{"formula": "Li8SnO6", "space_group": "R-3", "property": "infrared spectrum", "method": {"name": "r²SCAN, from the harmonic vibrations at Γ and the Born charges", "program": "dft", "known_error": "In our tests of r²SCAN on 200 measured infrared and Raman lines of 41 crystals, half of the frequencies were within 1.6% and nine in ten within 7%, soft ones worst, but no intensity was compared with a measurement."}, "notes": ["By symmetry, the optical modes are 7Ag + 7Eg, seen in Raman spectra alone; and 7Au + 7Eu, seen in infrared spectra alone.", "Only a few kinds of bond are examined in naming a mode's motion, so it may also stretch others.", "The lines are at their harmonic, transverse frequencies. Stability away from Γ wasn't calculated. Intensities are areas, averaged over directions and for a mole of the formula as it's written. A relative one has the largest as 100, and is null where symmetry forbids the line. Brackets give the direction of the field that is absorbed. Only the main shares of the kinetic energy are given.", "The values leave out spin–orbit coupling.", "The remaining notes are on the crystal's structure and ground state.", "The gap in r²SCAN is typically 20 to 30% too narrow, by our tests."], "values": {"infrared_active_lines": 14, "strongest_line_cm-1": 563, "its_intensity_km_per_mol": 2030, "total_intensity_km_per_mol": 7798, "highest_polar_longitudinal_frequency_cm-1": 766, "lines": [{"frequency_cm-1": 201, "symmetry": "Eg", "relative_intensity": null, "raman_active": true, "kinetic_energy": "O 54%, Li 46%"}, {"frequency_cm-1": 208, "symmetry": "Ag", "relative_intensity": null, "raman_active": true, "kinetic_energy": "Li 69%, O 31%"}, {"frequency_cm-1": 237, "symmetry": "Eu (⊥ c)", "relative_intensity": 40, "raman_active": false, "kinetic_energy": "O 52%, Sn 24%, Li 24%"}, {"frequency_cm-1": 249, "symmetry": "Au (∥ c)", "relative_intensity": 9, "raman_active": false, "kinetic_energy": "Li 70%, Sn 28%"}, {"frequency_cm-1": 263, "symmetry": "Eu (⊥ c)", "relative_intensity": 35, "raman_active": false, "kinetic_energy": "Li 77%"}, {"frequency_cm-1": 295, "symmetry": "Eg", "relative_intensity": null, "raman_active": true, "kinetic_energy": "Li 55%, O 45%", "motion": "stretches Li–O"}, {"frequency_cm-1": 309, "symmetry": "Eu (⊥ c)", "relative_intensity": 4, "raman_active": false, "kinetic_energy": "O 66%, Li 23%"}, {"frequency_cm-1": 319, "symmetry": "Au (∥ c)", "relative_intensity": 68, "raman_active": false, "kinetic_energy": "O 67%, Sn 20%"}, {"frequency_cm-1": 363, "symmetry": "Au (∥ c)", "relative_intensity": 4, "raman_active": false, "kinetic_energy": "O 66%, Li 34%"}, {"frequency_cm-1": 372, "symmetry": "Eg", "relative_intensity": null, "raman_active": true, "kinetic_energy": "Li 62%, O 38%"}, {"frequency_cm-1": 396, "symmetry": "Ag", "relative_intensity": null, "raman_active": true, "kinetic_energy": "O 72%, Li 28%"}, {"frequency_cm-1": 403, "symmetry": "Eu (⊥ c)", "relative_intensity": 14, "raman_active": false, "kinetic_energy": "Li 87%", "motion": "stretches Li–O"}, {"frequency_cm-1": 420, "symmetry": "Ag", "relative_intensity": null, "raman_active": true, "kinetic_energy": "O 60%, Li 40%"}, {"frequency_cm-1": 421, "symmetry": "Eg", "relative_intensity": null, "raman_active": true, "kinetic_energy": "O 58%, Li 42%"}, {"frequency_cm-1": 448, "symmetry": "Au (∥ c)", "relative_intensity": 17, "raman_active": false, "kinetic_energy": "Li 58%, O 42%", "motion": "stretches Li–O"}, {"frequency_cm-1": 455, "symmetry": "Ag", "relative_intensity": null, "raman_active": true, "kinetic_energy": "Li 76%, O 24%"}, {"frequency_cm-1": 475, "symmetry": "Eu (⊥ c)", "relative_intensity": 40, "raman_active": false, "kinetic_energy": "Li 55%, O 45%", "motion": "stretches Li–O"}, {"frequency_cm-1": 482, "symmetry": "Eg", "relative_intensity": null, "raman_active": true, "kinetic_energy": "O 62%, Li 38%"}, {"frequency_cm-1": 534, "symmetry": "Eg", "relative_intensity": null, "raman_active": true, "kinetic_energy": "Li 64%, O 36%"}, {"frequency_cm-1": 538, "symmetry": "Au (∥ c)", "relative_intensity": 23, "raman_active": false, "kinetic_energy": "Li 84%", "motion": "stretches Li–O"}, {"frequency_cm-1": 540, "symmetry": "Ag", "relative_intensity": null, "raman_active": true, "kinetic_energy": "Li 70%, O 30%"}, {"frequency_cm-1": 563, "symmetry": "Eu (⊥ c)", "relative_intensity": 100, "raman_active": false, "kinetic_energy": "O 71%, Li 26%"}, {"frequency_cm-1": 564, "symmetry": "Au (∥ c)", "relative_intensity": 8, "raman_active": false, "kinetic_energy": "O 58%, Li 39%"}, {"frequency_cm-1": 610, "symmetry": "Ag", "relative_intensity": null, "raman_active": true, "kinetic_energy": "Li 94%"}, {"frequency_cm-1": 623, "symmetry": "Au (∥ c)", "relative_intensity": 2, "raman_active": false, "kinetic_energy": "Li 81%, O 16%", "motion": "stretches Li–O"}, {"frequency_cm-1": 623, "symmetry": "Eu (⊥ c)", "relative_intensity": 21, "raman_active": false, "kinetic_energy": "Li 88%", "motion": "stretches Li–O"}, {"frequency_cm-1": 639, "symmetry": "Eg", "relative_intensity": null, "raman_active": true, "kinetic_energy": "Li 94%", "motion": "stretches Li–O"}, {"frequency_cm-1": 648, "symmetry": "Ag", "relative_intensity": null, "raman_active": true, "kinetic_energy": "O 76%, Li 24%"}]}, "structure": {"cell": {"a": 5.44, "c": 15.24}, "sites": [["Li", "6c", 0, 0, 0.3449], ["Li", "18f", -0.0195, 0.3552, 0.1205], ["Sn", "3a", 0, 0, 0], ["O", "18f", -0.0125, 0.3039, 0.9188]], "relaxed_in": "r²SCAN", "starting_structure": "a measured one from the Crystallography Open Database"}, "ground_state": {"method": "r²SCAN", "program": "dft", "energy_above_hull_meV_per_atom": 0, "magnetic_order": "none"}, "notes_on_the_results": {"notes": ["The Born charges, as means over directions and each element's atoms, are 0.98 for Li, 3.64 for Sn and −1.92 for O."]}, "run_times": {"this_property": ["r²SCAN DFPT Γ-point phonons, permittivity and Born charges with their ground state (15 atoms, 81 k-points, further k-points of its own for the field's response): 17 s on 16 vCPUs (Intel Xeon)."]}}